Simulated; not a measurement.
{"formula": "Li2AgYBr6", "space_group": "C2", "property": "electric field gradients and quadrupole couplings", "method": {"name": "r²SCAN+rVV10", "program": "dft", "known_error": "In our tests on 74 crystals, 83 quadrupole couplings of various elements lay typically 10% from the measured ones, and within 25% four times in five, though small ones can be far off."}, "notes": ["The gradients are for atoms at rest. Vzz is the tensor's principal value of largest size. A coupling is the size of eQVzz/h, for the isotope's tabulated quadrupole moment Q (Stone, IAEA, INDC(NDS)-0833, 2021). A site's number counts its element's sites in the structure's order.", "The remaining notes are on the crystal's structure and ground state.", "r²SCAN+rVV10 puts Cu's and Ag's filled d levels too high, so such a compound's gap is typically 1 to 2 eV too narrow, and can close."], "caution": "Some of these results are doubtful; see the notes after them.", "structure": {"cell": {"a": 6.862, "b": 11.894, "c": 6.881, "beta": 109.09}, "sites": [["Li", "2a", 0, 0, 0], ["Li", "2a", 0, 0.3394, 0], ["Ag", "2b", 0, 0.5093, 0.5], ["Y", "2a", 0, 0.6688, 0], ["Br", "4c", 0.2468, 0.4992, 0.2407], ["Br", "4c", 0.237, 0.1681, 0.2364], ["Br", "4c", 0.2474, 0.8376, 0.2369]], "relaxed_in": "r²SCAN+rVV10", "starting_structure": "a calculated one, made by putting other elements into a structure from the Materials Project or the Crystallography Open Database and relaxing it with the learned potential PET-OMat"}, "values": {"sites": {"Li1": {"Vzz_1e21_V_per_m2": 0.03, "asymmetry": 0.09, "isotope": "7Li", "quadrupole_coupling_size_MHz": 0.029, "highest_NQR_line_MHz": 0.015}, "Li2": {"Vzz_1e21_V_per_m2": -0.014, "asymmetry": 0.67, "isotope": "7Li", "quadrupole_coupling_size_MHz": 0.014, "highest_NQR_line_MHz": 0.007}, "Ag": {"Vzz_1e21_V_per_m2": -0.96, "asymmetry": 0.95}, "Y": {"Vzz_1e21_V_per_m2": 1.54, "asymmetry": 0.38}, "Br1": {"Vzz_1e21_V_per_m2": -7.52, "asymmetry": 0.71, "Vzz_axis": "towards a neighbouring Li", "isotope": "79Br", "quadrupole_coupling_size_MHz": 56.2, "highest_NQR_line_MHz": 30.3}, "Br2": {"Vzz_1e21_V_per_m2": -7.16, "asymmetry": 0.79, "Vzz_axis": "towards a neighbouring Li", "isotope": "79Br", "quadrupole_coupling_size_MHz": 53.4, "highest_NQR_line_MHz": 29.3}, "Br3": {"Vzz_1e21_V_per_m2": 11.8, "asymmetry": 0.07, "Vzz_axis": "along its bonds to Ag and Y", "isotope": "79Br", "quadrupole_coupling_size_MHz": 88.1, "highest_NQR_line_MHz": 44.1}}}, "ground_state": {"method": "r²SCAN+rVV10", "program": "dft", "energy_above_hull_meV_per_atom": 12, "magnetic_order": "none"}, "notes_on_the_results": {"notes": ["By Löwdin's projections, Br1's p orbital along the axis of Vzz holds 1.89 electrons, and the two across it 1.82 each on average; Br2's p orbital along the axis of Vzz holds 1.89 electrons, and the two across it 1.82 each on average; Br3's p orbital along the axis of Vzz holds 1.77 electrons, and the two across it 1.89 each on average. These counts move charge from anions to cations, so they compare only between sites with like neighbours, and to about 0.03 electron. In our tests an imbalance of under 0.2 electron followed the gradient poorly.", "Where the asymmetry is near 1, Vzz's sign and axis say little."]}, "run_times": {"this_property": ["r²SCAN+rVV10 single point with electric field gradients (10 atoms, 160 k-points): 16 s on 16 vCPUs (Intel Xeon).", "r²SCAN+rVV10 single point (10 atoms, 160 k-points): 9 s on 16 vCPUs (AMD EPYC).", "Together these used 6.7 vCPU-minutes."]}}